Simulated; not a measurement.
{"series": "On bare anatase TiO₂(101), one Ti atom takes 1 of an anionic ligand", "what_changes": "the ligand", "about": "These values are gathered from the members' own records, and the series may have further members that aren't given here. A pair of members is compared in the methods that have both. The methods disagree on it if two put it in opposite orders, each by more than any stated margin, and it's otherwise too close to tell if one is within that margin. Signs are counted likewise. A percentage is null where the mean size is within the margin. Agreement between methods doesn't show that they're right.", "quantities": [{"quantity": "the energy to take up the last ligand from its acid, in eV", "methods_and_checks": ["A model of a step in thermal atomic layer etching. Materials and reagents are varied systematically, so this pair needn't be a known or workable etch. Each value is the energy of its equation's right side less the left, so a large positive one is a very unfavourable step. What isn't in square brackets is a gas. Each gas is the one written molecule, though some would condense or form dimers, as those of Al and Ga do strongly. Plane-wave PAW DFT, with no zero-point terms. Learned potentials proposed the structures, r²SCAN+rVV10 converged them, and any other method is a single point on those. RPBE has no dispersion term, so can put a state that dispersion binds, as it does a large adsorbed molecule, far too high. This sort missed our check against whether acetylacetone etches oxide powders continuously, a little or not at all, which tests only an order. Over 9 cases, the energy of an atom's whole removal from one flat face in r²SCAN+rVV10 put 7 of 20 like pairs (35%) in the measured order, where the mark was 75% and chance gives 50%. So these energies alone don't tell which oxides an acid etches. No other acid was tested. Split afterwards, 4 of 6 pairs of one valence were right, but only 3 of the other 14. The likely reason is that these energies lack the entropy of the gas that is used up, and so favour a metal that takes more ligands. With two or more ligands on the atom, one search alone can miss a far lower form. "], "members": [{"member": "CF₃COO", "note": "[surface] + CF₃COOH → [Ti with 1 CF₃COO, 1 H].", "r²SCAN+rVV10": -1.54, "HSE06-D3(BJ)": -1.41, "rev-vdW-DF2": -1.23, "RPBE": -0.29, "ωB97M-V": -1.5}, {"member": "CH₃COO", "note": "[surface] + CH₃COOH → [Ti with 1 CH₃COO, 1 H].", "r²SCAN+rVV10": -1.47, "HSE06-D3(BJ)": -1.34, "rev-vdW-DF2": -1.18, "RPBE": -0.25, "ωB97M-V": -1.42}, {"member": "HCOO", "note": "[surface] + HCOOH → [Ti with 1 HCOO, 1 H].", "r²SCAN+rVV10": -1.42, "HSE06-D3(BJ)": -1.27, "rev-vdW-DF2": -1.12, "RPBE": -0.27, "ωB97M-V": -1.35}, {"member": "Me₂amd", "note": "[surface] + H(Me₂amd) → [Ti with 1 Me₂amd, 1 H]. Me₂amd is N,N'-dimethylacetamidinate. By a learned potential, the surface with 1 Me₂amd on its Ti atom and 1 H on its O atoms is metastable by about 0.5 eV.", "r²SCAN+rVV10": -1.12, "HSE06-D3(BJ)": -1.15, "rev-vdW-DF2": -0.84, "RPBE": 0.62, "ωB97M-V": -1.1}, {"member": "OCH₃", "note": "[surface] + CH₃OH → [Ti with 1 OCH₃, 1 H].", "r²SCAN+rVV10": -0.97, "HSE06-D3(BJ)": -0.94, "rev-vdW-DF2": -0.83, "RPBE": -0.22, "ωB97M-V": -0.94}, {"member": "acac", "note": "[surface] + Hacac → [Ti with 1 acac, 1 H]. acac is acetylacetonate.", "r²SCAN+rVV10": -1.53, "HSE06-D3(BJ)": -1.49, "rev-vdW-DF2": -1.19, "RPBE": -0.05, "ωB97M-V": -1.55}, {"member": "acnac", "note": "[surface] + Hacnac → [Ti with 1 acnac, 1 H]. With 1 acnac, 1 of the surface's own O has changed site. That state's energy includes this, on which the methods can differ much. acnac is 4-iminopent-2-en-2-olate. By a learned potential, the surface with 1 acnac on its Ti atom and 1 H on its O atoms is metastable by about 0.2 eV.", "r²SCAN+rVV10": -1.44, "HSE06-D3(BJ)": -1.47, "rev-vdW-DF2": -1.12, "RPBE": 0.27, "ωB97M-V": -1.52}, {"member": "dmae", "note": "[surface] + Hdmae → [Ti with 1 dmae, 1 H]. With 1 dmae, 1 of the surface's own O has changed site. That state's energy includes this, on which the methods can differ much. dmae is 2-dimethylaminoethoxide.", "r²SCAN+rVV10": -2.05, "HSE06-D3(BJ)": -2.02, "rev-vdW-DF2": -1.74, "RPBE": -0.22, "ωB97M-V": -2.1}, {"member": "hfac", "note": "[surface] + Hhfac → [Ti with 1 hfac, 1 H]. hfac is hexafluoroacetylacetonate.", "r²SCAN+rVV10": -1.53, "HSE06-D3(BJ)": -1.47, "rev-vdW-DF2": -1.14, "RPBE": 0.14, "ωB97M-V": -1.52}, {"member": "tfac", "note": "[surface] + Htfac → [Ti with 1 tfac, 1 H]. With 1 tfac, 1 of the surface's own O has changed site. That state's energy includes this, on which the methods can differ much. tfac is trifluoroacetylacetonate.", "r²SCAN+rVV10": -1.49, "HSE06-D3(BJ)": -1.36, "rev-vdW-DF2": -1.1, "RPBE": 0.3, "ωB97M-V": -1.55}], "agreement": {"margin": 0.03, "all methods but RPBE": {"on_each_member's_sign": {"agree": 10, "disagree": 0}, "on_each_pair's_order": {"agree": 27, "disagree": 8, "too_close_to_tell": 10}}, "all methods": {"on_each_member's_sign": {"agree": 6, "disagree": 4}, "on_each_pair's_order": {"agree": 15, "disagree": 20, "too_close_to_tell": 10}}, "HSE06-D3(BJ) against r²SCAN+rVV10": {"on_each_member's_sign": {"agree": 10, "disagree": 0}, "on_each_pair's_order": {"agree": 35, "disagree": 2, "too_close_to_tell": 8}, "mean_difference": 0.064, "mean_absolute_difference_as_percent_of_the_mean_size": 5.2, "mean_absolute_difference_in_changes_between_members_as_percent_of_their_mean_size": 26.4}, "rev-vdW-DF2 against r²SCAN+rVV10": {"on_each_member's_sign": {"agree": 10, "disagree": 0}, "on_each_pair's_order": {"agree": 32, "disagree": 1, "too_close_to_tell": 12}, "mean_difference": 0.307, "mean_absolute_difference_as_percent_of_the_mean_size": 21.1, "mean_absolute_difference_in_changes_between_members_as_percent_of_their_mean_size": 24.7}, "ωB97M-V against r²SCAN+rVV10": {"on_each_member's_sign": {"agree": 10, "disagree": 0}, "on_each_pair's_order": {"agree": 32, "disagree": 1, "too_close_to_tell": 12}, "mean_difference": 0.001, "mean_absolute_difference_as_percent_of_the_mean_size": 3.0, "mean_absolute_difference_in_changes_between_members_as_percent_of_their_mean_size": 20.2}, "RPBE against r²SCAN+rVV10": {"on_each_member's_sign": {"agree": 6, "disagree": 4}, "on_each_pair's_order": {"agree": 21, "disagree": 12, "too_close_to_tell": 12}, "mean_difference": 1.46, "mean_absolute_difference_as_percent_of_the_mean_size": 100.2, "mean_absolute_difference_in_changes_between_members_as_percent_of_their_mean_size": 136.1}}}]}